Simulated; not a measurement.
{"formula": "SrGeO3", "space_group": "P-1", "property": "point defect", "of": {"defect": "interstitial Ge"}, "method": {"name": "HSE06 supercell at one k-point, with the atoms held where r²SCAN left them after a search in PBEsol, and corrected for its size", "program": "VASP 6.6.1, with our DFT code for the band gap and the permittivities, and pydefect 0.10.1 for the correction"}, "notes": ["Charges from +4 to 0 were calculated, in a supercell of 120 atoms whose images lie 11.7 Å apart. There, at one mean-value k-point, away from Γ, VASP relaxed 19 defect structures with PBEsol, and then, with r²SCAN, the best at each charge that the defect held. A relaxation stops, often at its first step in the second functional, once it is predicted to gain under 4 meV more in the first or 8 meV in the second, and that gain is counted. One that runs out of steps may have up to 50 meV left. The size correction (after Kumagai and Oba) uses a static permittivity of 8.2 to 10.4 by axis.", "Only its likeliest places were calculated, so a lower one may have been missed. Only the nearest neighbours are listed, so longer bonds may be left out.", "The remaining notes are on the crystal's structure and ground state.", "The gap in r²SCAN is typically 20 to 30% too narrow, by our tests."], "caution": "Some of these results are doubtful; see the notes after them.", "structure": {"cell": {"a": 8.664, "b": 9.956, "c": 11.178, "alpha": 73.93, "beta": 89.95, "gamma": 77.87}, "sites": [["Sr", "2i", 0.0681, 0.1484, 0.1562], ["Sr", "2i", 0.1011, 0.1488, 0.5155], ["Sr", "2i", 0.2483, 0.4979, 0.0105], ["Sr", "2i", 0.2486, 0.5023, 0.5087], ["Sr", "2i", 0.4153, 0.8501, 0.3371], ["Sr", "2i", 0.4237, 0.8425, 0.9858], ["Ge", "2i", 0.0032, 0.4952, 0.7507], ["Ge", "2i", 0.1056, 0.7909, 0.2165], ["Ge", "2i", 0.2406, 0.2034, 0.861], ["Ge", "2i", 0.2546, 0.7949, 0.7108], ["Ge", "2i", 0.4, 0.2037, 0.359], ["Ge", "2i", 0.4972, 0.5068, 0.7487], ["O", "2i", 0.0037, 0.5866, 0.86], ["O", "2i", 0.0426, 0.4141, 0.4035], ["O", "2i", 0.0774, 0.8963, 0.635], ["O", "2i", 0.0903, 0.1094, 0.8434], ["O", "2i", 0.1234, 0.6265, 0.178], ["O", "2i", 0.1308, 0.7631, 0.3757], ["O", "2i", 0.1849, 0.3684, 0.7403], ["O", "2i", 0.2308, 0.8965, 0.1409], ["O", "2i", 0.2436, 0.76, 0.8708], ["O", "2i", 0.2507, 0.2393, 0.0035], ["O", "2i", 0.2732, 0.1024, 0.3294], ["O", "2i", 0.3148, 0.6288, 0.6745], ["O", "2i", 0.3675, 0.2398, 0.5009], ["O", "2i", 0.3836, 0.3672, 0.2382], ["O", "2i", 0.4015, 0.8937, 0.6467], ["O", "2i", 0.42, 0.0971, 0.8444], ["O", "2i", 0.4539, 0.5865, 0.3588], ["O", "2i", 0.4949, 0.4154, 0.903]], "relaxed_in": "r²SCAN", "starting_structure": "a measured one from the Crystallography Open Database"}, "values": {"host_band_gap_eV": 5.25, "stable_charges": [4, 2, 0], "further_charges_may_be_stable": true, "transition_levels": [{"charges": "+4/+2", "above_valence_band_eV": 1.74, "below_conduction_band_eV": 3.51}, {"charges": "+2/0", "above_valence_band_eV": 3.62, "below_conduction_band_eV": 1.63}]}, "ground_state": {"method": "r²SCAN", "program": "our DFT code", "energy_above_hull_meV_per_atom": 0, "magnetic_order": "none"}, "notes_on_the_results": {"notes": ["VASP then ran HSE06 on five of the defect's structures and on the perfect cell, with the atoms held. Those are the states that were stable in r²SCAN or might become so, and the hybrid hasn't tested any other charge. The valence-band top is the perfect cell's highest level, moved by r²SCAN's step from its k-point to the true top, and the gap of 5.2 eV is HSE06's by our DFT code.", "As the Fermi level rises through the gap, the defect's charge goes from +4 to +2, then 0. (+4/+2) lies 1.74 eV above the valence-band top and 3.51 eV below the conduction-band bottom. It takes more than one electron at once (negative U), and there the charge +3 lies 0.14 eV higher. (+2/0) lies 3.62 eV above the valence-band top and 1.63 eV below the conduction-band bottom. It takes more than one electron at once (negative U), and there the charge +1 lies 0.70 eV higher. No negative state was found to be stable in the gap.", "Counting from the valence-band top, the study from r²SCAN's energies, in the same gap, has (+4/+2) at 1.69 eV; (+2/0) at 3.50 eV.", "At a charge of +2, it has 3 O at 1.90 to 2.01 Å, and one Sr atom has moved 1.4 Å away from it. At a charge of 0, it has 2 O at 1.80 to 2.08 Å, and one O atom has moved 1.9 Å off its site. At a charge of +4, it has 4 O at 1.75 to 1.82 Å, and 2 Sr atoms have moved 1.2 to 1.3 Å away from it.", "No run was made at a negative charge, since the search stops where PBEsol shows no level of the defect's own for more electrons, so such a state isn't ruled out.", "HSE06 often makes so wide a gap too narrow, by a few tenths of an eV or, in the widest, by over 2 eV, so levels may lie further from one edge or both than is given, and one just inside the true gap may be missed."], "on_the_method": {"known_error": "This sort of defect wasn't checked systematically, but donors' levels deeper than 0.1 eV were 0.3 eV from measured ones on average, and anion vacancies' 0.5 eV."}}, "run_times": {"this_property": ["Our DFT code, r²SCAN single point (60 atoms, 12 k-points): 23 s on 4 vCPUs (Intel Xeon 6975P-C).", "Our DFT code, HSE06 single point with band energies (60 atoms, 8 k-points, bands at 1 k-point): 7.6 min on 32 vCPUs (Intel Xeon).", "Our DFT code, r²SCAN single point with band energies (60 atoms, 24 k-points, bands at 4 k-points): 90 s on 4 vCPUs (Intel Xeon 6975P-C).", "Our DFT code, r²SCAN DFPT Γ-point phonons, permittivity and Born charges with their ground state (60 atoms, 12 k-points, further k-points of its own for the field's response): 6.8 min on 16 vCPUs (AMD EPYC).", "pydefect, finite-size charge corrections, 22 runs: 2 to 3 s each on 4 vCPUs, summing to 49 s.", "Its runs, timed or not, include those on the perfect crystal, and the semilocal search for the defect's structures."]}}